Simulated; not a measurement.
{"step": "CH3N* → CH3* + N*", "face": "RuAl(100)", "about": "Part of a network of reactions for the thermal atomic layer deposition of RuAl on itself. The slab was cut from the crystal at rev-vdW-DF2's lattice (a = 2.993 Å), and is 8.8 Å thick, with its lowest 57% of atoms held and Al outermost. In rev-vdW-DF2 it had the lowest surface energy of 8 endings of 5 low-index faces that aren't polar, each in its smallest cell, at chemical potentials midway between those of the film's equilibria with its two neighbouring solids. In rev-vdW-DF2's tests of this slab with Cl, CO and an adatom, a finer k-mesh than the energies' moved an energy of adsorption by up to 0.02 eV (0.9%), a wider cell (where the site was the same) by 0.02 eV (0.9%), and more held layers by 0.02 eV (1.2%), where the percentages are of those energies' mean size.", "method": "Plane-wave PAW DFT in our DFT code. rev-vdW-DF2 made the structures and vibrations, from starts that learned potentials proposed, and r²SCAN+rVV10, optB88-vdW and RPBE are single points on those structures. optB88-vdW is close kin to rev-vdW-DF2, so their agreement shows little, and RPBE has no dispersion, so it binds large fragments too weakly. A star marks what is adsorbed. Each fragment is alone in its cell on a clean face, where a film that grows is crowded and rough. Energies are electronic, with no zero-point energy unless they say so. The slab is Al48Ru36, with its lowest 48 atoms held, in a cell of 1.07 nm² by 25 Å, with a dipole correction. Its k-mesh is 2×2 shifted for structures and 3×3 for energies, which are extrapolated from a Gaussian smearing of 0.2 eV. Each energy had a search for lower electronic states. rev-vdW-DF2's also tested for a magnet, and the other methods have spin only where it found one. Wavenumbers are with the slab held still, so by the reduced mass the stretch of a bond to one of its atoms is too low, by up to about half where that atom is much the lighter. Reactants and products are each at their lowest found, and apart, from runs that aren't among those timed here. Atoms count as bonded within 1.22 times the sum of their covalent radii plus 0.1 Å, and hollows of different stacking aren't told apart.", "search": "The learned potential PET-MAD began 18 scans and 40 guesses with the bonds half made, and refined the lowest, which it also tried at 24 other places. Another learned potential climbed from 32 copies of the lowest tops. DFT tried 2 of the lowest paths, and a lower one may exist. Moves between sites and conformers are taken to be faster than the step. One calculator jumped between all these structures, which is the likely cause of any warning on its trajectory's energy.", "known_errors": ["Against 15 barriers of small molecules on Ru, Rh, Ir and NiAl, derived from measurements (three are those of functionals that match molecular beams, one of them RPBE), the mean absolute error was 0.41 eV (46% of the mean size) in rev-vdW-DF2, 0.50 (55%) in r²SCAN+rVV10, 0.35 (39%) in optB88-vdW and 0.16 (18%) in RPBE. On average rev-vdW-DF2 put the 7 from the gas 0.56 eV (77%) too low, the 5 splittings on the surface 0.29 eV (31%) too low and the 3 recombinations 0.28 eV (22%) too high. In rev-vdW-DF2, 29 differences between them of over 0.2 eV (0.87 on average) were 58% off, and 86% had the right sign. So rev-vdW-DF2 missed our pass mark (0.2 eV and 25%, with differences under 50% off and 85% right in sign). RPBE met it. Trends between faces are barely tested. No measured case had a halogen, a precursor or a large ligand, or was on Mo or a silicide.", "A random 162 steps were searched again on PET-MAD alone, about three times as hard and from another seed. In rev-vdW-DF2 its top was over 0.1 eV lower (about 14% of a typical barrier) in 24, and that much higher in 11. Only 10 of the lower ones were converged saddles that lead to the products, and those were at most 0.5 eV lower.", "As a test of the program alone, VASP made r²SCAN+rVV10 single points on the same structures for 1099 steps of smaller fragments without spin. Its barriers differed from our DFT code's by a mean 0.004 eV (0.6% of their mean size), and by at most 0.03."], "outcome": "The top is a saddle that was converged on DFT's forces, with a negative curvature along its mode. DFT relaxations from its two sides gave the structures before and after it. Those could stop at 0.05 eV/Å, so either may be a shelf and no true minimum.", "top_above_the_reactants_eV": {"rev-vdW-DF2": 1.76, "r²SCAN+rVV10": 1.89, "optB88-vdW": 1.76, "RPBE": 1.74, "range": "0.15 eV, 8% of their mean size (0.13 eV without RPBE)"}, "reaction_energy_eV": {"rev-vdW-DF2": -0.31, "r²SCAN+rVV10": -0.21, "optB88-vdW": -0.39, "RPBE": -0.5, "range": "0.29 eV, 82% of their mean size (0.18 eV without RPBE)", "signs": "agree"}, "rates": {"about": "By transition-state theory, at kT/h over the highest in free energy of the top and the two sides, with no tunnelling, diffusion or count of equivalent paths. Where two fragments meet, a constant is per site, and is to be multiplied by both coverages. The adsorbate's atoms vibrate harmonically on a rigid slab, with imaginary modes and those under 50 cm⁻¹ raised to that, which understates the entropy of what is loosely bound.", "°C": [200, 300, 400], "forward": {"rev-vdW-DF2_zero_point_change_to_the_top_eV": -0.11, "rev-vdW-DF2_prefactor_over_the_top_at_300_°C_per_s": "1.7e+13", "log10_rate_constant_per_s": {"rev-vdW-DF2": [-4.4, -1.3, 1.0], "r²SCAN+rVV10": [-5.8, -2.4, 0.0], "optB88-vdW": [-4.5, -1.3, 0.9], "RPBE": [-4.3, -1.1, 1.1], "range": [1.5, 1.3, 1.1], "range_without_RPBE": [1.4, 1.1, 1.0]}}, "backward": {"rev-vdW-DF2_zero_point_change_to_the_top_eV": -0.01, "rev-vdW-DF2_prefactor_over_the_top_at_300_°C_per_s": "2.1e+12", "log10_rate_constant_per_s": {"rev-vdW-DF2": [-9.6, -5.8, -3.1], "r²SCAN+rVV10": [-9.9, -6.0, -3.3], "optB88-vdW": [-10.5, -6.5, -3.7], "RPBE": [-11.4, -7.3, -4.3], "range": [1.8, 1.5, 1.2], "range_without_RPBE": [0.9, 0.7, 0.6]}}}, "in_rev-vdW-DF2": {"apart": {"CH3N*": "N to 2 Al", "CH3*": "C to 1 Al", "N*": "N to 4 Al and 1 Ru"}, "along_the_path": {"before": {"eV_against_the_top_on_the_structures_mesh": -1.75, "parting_C1–N5_Å": 1.45, "bonded": "N to 2 Al"}, "top": {"eV_against_the_top_on_the_structures_mesh": 0.0, "parting_C1–N5_Å": 2.05, "bonded": "C to 1 Al; N to 3 Al and 1 Ru"}, "after": {"eV_against_the_top_on_the_structures_mesh": -1.68, "parting_C1–N5_Å": 3.1, "bonded": "C to 1 Al; N to 4 Al and 1 Ru"}}, "at_the_top": {"bonds_to_the_slab_Å": {"C1–Al(s)": [2.31], "N5–Al(s)": [1.88, 1.98, 2.36], "N5–Ru(s)": [2.28]}, "own_bonds_Å": {"C1–H2": 1.09, "C1–H3": 1.09, "C1–H4": 1.11}, "bader_charge_e": -1.9, "bader_charges_e": {"C1": -0.3, "H2": 0.03, "H3": 0.01, "H4": -0.02, "N5": -1.62}, "work_function_eV": {"clean": 3.36, "with_it": 3.45}, "d_band_centre_of_the_bonded_atoms_when_clean_eV": -1.24, "largest_move_of_a_slab_atom_Å": 0.19, "wavenumbers_cm-1": "540i 105 155 217 274 288 531 656 720 1097 1343 1389 2803 3024 3103", "structure_Å": "C1 0.00 0.00 2.26; H2 -0.92 -0.02 2.84; H3 0.71 0.75 2.63; H4 0.50 -1.00 2.33; N5 -0.83 1.21 0.82; Al(s) 0.04 -0.87 0.13; Ru(s) -0.33 1.06 -1.39; Al(s) -2.45 0.62 0.06; Al(s) -0.70 3.05 0.13"}}, "run_times": ["a search for a fragment's poses with the learned potential PET-MAD (89 atoms): 179 s on 16 vCPUs (AMD EPYC).", "a search for a step's saddles with the learned potential PET-MAD (89 atoms): 1,099 s on 16 vCPUs (AMD EPYC).", "rev-vdW-DF2 search for a saddle and its ends in our DFT code, with the learned potential PET-MAD choosing the steps (89 atoms): 801 s on 16 vCPUs (AMD EPYC).", "rev-vdW-DF2 relaxation of a slab in our DFT code (84 atoms): 28 s on 16 vCPUs (AMD EPYC).", "rev-vdW-DF2 single point on a slab in our DFT code, with a search for lower electronic states, 3 runs (84 to 89 atoms): 19 to 262 s each on 16 vCPUs (AMD EPYC).", "r²SCAN+rVV10 single point on a slab in our DFT code, with a search for lower electronic states, 2 runs (84 to 89 atoms): 89 to 203 s each on 16 vCPUs (AMD EPYC).", "optB88-vdW single point on a slab in our DFT code, with a search for lower electronic states, 2 runs (84 to 89 atoms): 42 to 57 s each on 16 vCPUs (AMD EPYC).", "RPBE single point on a slab in our DFT code, with a search for lower electronic states, 2 runs (84 to 89 atoms): 21 to 52 s each on 16 vCPUs (AMD EPYC).", "searches for saddles and their ends with a learned potential, and not DFT (89 atoms): 13 s on one shared H100.", "rev-vdW-DF2 force constants of an adsorbate by finite differences in our DFT code (89 atoms): 425 s on 16 vCPUs (AMD EPYC)."]}